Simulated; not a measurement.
{"formula": "PbCl2", "space_group": "Pnma", "property": "relaxed structure and ground state", "method": {"name": "HSEsol", "program": "dft", "in_general": "The crystal is relaxed with density functional theory in a plane-wave PAW code, using HSEsol, a hybrid of PBEsol with a quarter of exact exchange at short range, with spin. DFT starts from a learned potential's guess (PET-MAD or PET-OMat) where that lies near the starting structure, and from the starting structure too where the guess goes far. A few collinear magnetic orders are tried wherever a moment survives, and the relaxation keeps the starting symmetry unless such an order lowers it. All this is at 0 K, for perfectly ordered crystals, without zero-point energy, spin–orbit coupling, a Hubbard U or long-range dispersion forces. Here r²SCAN relaxes each crystal first and searches its magnetic orders. HSEsol then relaxes it again on a coarser k-mesh, and its energy is corrected to the usual mesh by the change that r²SCAN shows between the two. In HSE06, where we tested it, that leaves an error of about 2 meV per atom in an insulator, and up to 20 in a metal. Where both functionals give a crystal no moments and a gap of over 0.15 eV, and r²SCAN shows that the coarser mesh displaces its structure, that is corrected in the same way.", "caveats": ["Spin–orbit coupling, which is left out, may narrow this gap. In our tests on 186 insulators with lead, pooled over methods from PBE and r²SCAN to hybrids and G₀W₀, it took 0.3 eV off the gap in the median, and up to 1.4.", "HSEsol keeps HSE06's screening length, which HSE06's authors chose partly by its agreement with 13 solids' measured band gaps, and this crystal may have been among them."]}, "values": {"volume_Å3_per_atom": 25.77, "density_g_per_cm3": 5.97, "formation_energy_eV_per_atom": -1.239, "band_gap_eV": 4.7, "least_direct_gap_eV": 4.89, "magnetic_order": "none"}, "structure": {"cell": {"a": 7.571, "b": 4.493, "c": 9.091}, "sites": [["Pb", "4c", 0.2367, 0.25, 0.0906], ["Cl", "4c", 0.0159, 0.25, 0.8435], ["Cl", "4c", 0.1418, 0.25, 0.4213]], "relaxed_in": "HSEsol", "starting_structure": "a measured one from the Crystallography Open Database", "before_relaxation": {"space_group": "Pnma", "cell": {"a": 7.608, "b": 4.525, "c": 9.03}, "sites": [["Pb", "4c", 0.2383, 0.25, 0.0956], ["Cl", "4c", 0.0232, 0.25, 0.837], ["Cl", "4c", 0.139, 0.25, 0.4258]]}}, "measured": ["Measured at an unlisted temperature: a = 7.608 Å, b = 4.525 Å and c = 9.030 Å (Wyckoff, Crystal Structures, volume 1, 1963; COD 9009195). The relaxed volume is 0.5% smaller. In the measured cell, the relaxed fractional coordinates put every atom within 0.09 Å of its measured place."], "notes_on_the_results": {"notes": ["Relaxed PbCl₂: space group Pnma, 12 atoms in the primitive cell, 25.77 Å³ per atom, 5.97 g/cm³", "Neighbours: Pb has 7 Cl at 2.80 to 3.09 Å. Cl1 has 3 Pb (1 at 2.80 and 2 at 3.01 Å). Cl2 has 4 Pb (2 at 2.87, 1 at 3.07 and 1 at 3.09 Å).", "Formation energy: −1.239 eV per atom, from fcc Pb (space group Fm-3m) and Cl₂ molecules.", "Magnetism: no moments.", "r²SCAN had relaxed the crystal to 26.71 Å³ per atom.", "Band gap (HSEsol): 4.70 eV, indirect, from a point near k = (0, 0.45, 0) to a point near k = (0.35, 0, 0.44). The least direct gap is 4.89 eV, at a point near k = (0.31, 0.29, 0). Spin–orbit coupling, which is left out, may narrow this gap. In our tests on 186 insulators with lead, pooled over methods from PBE and r²SCAN to hybrids and G₀W₀, it took 0.3 eV off the gap in the median, and up to 1.4. On this structure r²SCAN's gap is 4.30 eV, and its least direct gap is 4.47 eV. Here k is in the reciprocal axes of the conventional cell."]}, "run_times": {"this_calculation": ["r²SCAN single point, 3 runs (12 atoms): from 3 s (8 k-points) to 21 s (45 k-points, spin-polarised) on 4 vCPUs (AMD EPYC), summing to 42 s.", "r²SCAN relaxation (12 atoms, 45 k-points, 7 steps): 31 s on 4 vCPUs (AMD EPYC).", "r²SCAN relaxation (12 atoms, 120 k-points, 2 steps): 20 s on 16 vCPUs (Intel Xeon).", "HSEsol relaxation (12 atoms, 8 k-points, 6 steps): 1.7 min on 16 vCPUs (AMD EPYC).", "r²SCAN single point with band energies, 3 runs (12 atoms, 45 k-points): from 4 s (bands at 69 k-points) to 8 s (bands at 55 k-points) on 16 vCPUs (AMD EPYC), summing to 17 s.", "r²SCAN single point with band energies (12 atoms, 45 k-points, bands at 20 k-points): 9 s on 4 vCPUs (AMD EPYC).", "HSEsol single point with band energies (12 atoms, 30 k-points, bands at 5 k-points): 2.0 min on 16 vCPUs (Intel Xeon).", "Together these used 75 vCPU-minutes."]}}